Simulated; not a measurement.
{"formula": "Sc5MgRu4", "space_group": "P4/mmm", "property": "Bader charges", "method": {"name": "r²SCAN, with Bader's analysis of the density", "program": "our DFT code", "known_error": "In our tests on over 100 crystals, our DFT code's and VASP's mean charges of an element differed by 0.01 e in the median, and by about 0.3 e at most, in perchlorates, where our DFT code's match a calculation with all the electrons."}, "notes": ["Sites are numbered by element in the order of the structure's list, and are given only where an element's atoms differ by 0.05 e or more.", "A Bader charge is not an oxidation state: in a salt it's usually smaller, and in an alloy it also counts how the atoms share the space.", "Our own script averages the atoms' charges, and gives any maximum of the density on a bond between two like atoms of a non-metal or metalloid to those atoms.", "Electrons between the atoms, as in an electride, count as an atom's unless the density has a maximum there."], "structure": {"cell": {"a": 3.221, "c": 17.207}, "sites": [["Sc", "1a", 0, 0, 0], ["Sc", "2g", 0, 0, 0.1833], ["Sc", "2g", 0, 0, 0.3634], ["Mg", "1d", 0.5, 0.5, 0.5], ["Ru", "2h", 0.5, 0.5, 0.0933], ["Ru", "2h", 0.5, 0.5, 0.281]], "relaxed_in": "r²SCAN", "starting_structure": "a calculated one from the Open Quantum Materials Database"}, "values": {"mean_charges_e": {"Sc": 1.43, "Mg": -0.05, "Ru": -1.78}, "charges_of_unlike_sites_e": {"Sc1": 1.49, "Sc2": 1.49, "Sc3": 1.33, "Ru1": -1.53, "Ru2": -2.02}, "mean_basin_volumes_Å3": {"Sc": 11.1, "Mg": 22.9, "Ru": 25.0}}, "ground_state": {"method": "r²SCAN", "program": "our DFT code", "energy_above_hull_meV_per_atom": 1, "magnetic_order": "none"}, "run_times": {"this_property": ["Our DFT code, r²SCAN single point with Bader charges (10 atoms, 484 k-points): 25 s on 4 vCPUs (AMD EPYC)."]}}